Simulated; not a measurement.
{"formula": "Ag2GaAlSe4", "space_group": "I-4", "property": "point defect", "of": {"defect": "Se vacancy"}, "method": {"name": "HSE06 supercell at one k-point, with the atoms held where r²SCAN+rVV10 left them after a search in PBEsol, and corrected for its size", "program": "VASP 6.6.1, with our DFT code for the band gap and the permittivities, and pydefect 0.10.1 for the correction", "known_error": "Seven anion vacancies' levels were 0.5 eV from measured ones on average."}, "notes": ["Charges from +2 to −2 were calculated, in a supercell of 48 atoms whose images lie 10.9 Å apart. There, at one mean-value k-point, away from Γ, VASP relaxed 13 defect structures with PBEsol, and then, with r²SCAN+rVV10, the best at each charge that the defect held. A relaxation stops, often at its first step in the second functional, once it is predicted to gain under 4 meV more in the first or 8 meV in the second, and that gain is counted. One that runs out of steps may have up to 50 meV left. The size correction (after Kumagai and Oba) uses a static permittivity of 9.2 to 9.4 by axis.", "VASP then ran HSE06 on six of the defect's structures and on the perfect cell, with the atoms held. Those are the states that were stable in r²SCAN or might become so, and the hybrid hasn't tested any other charge. The valence-band top is the perfect cell's highest level, moved by r²SCAN's step from its k-point to the true top, and the gap of 1.9 eV is HSE06's by our DFT code.", "Only the nearest neighbours are listed, so longer bonds may be left out.", "The remaining notes are on the crystal's structure and ground state.", "r²SCAN+rVV10 puts Cu's and Ag's filled d levels too high, so such a compound's gap is typically 0.6 to 1.1 eV too narrow, and can close."], "values": {"host_band_gap_eV": 1.88, "stable_charges": [2, 0, -1], "transition_levels": [{"charges": "+2/0", "above_valence_band_eV": 0.68, "below_conduction_band_eV": 1.2}, {"charges": "0/-1", "above_valence_band_eV": 1.57, "below_conduction_band_eV": 0.31}]}, "structure": {"cell": {"a": 5.985, "c": 10.886}, "sites": [["Ag", "2a", 0, 0, 0], ["Ag", "2c", 0, 0.5, 0.25], ["Ga", "2b", 0, 0, 0.5], ["Al", "2d", 0, 0.5, 0.75], ["Se", "8g", 0.2163, 0.2509, 0.6259]], "relaxed_in": "r²SCAN+rVV10", "starting_structure": "a calculated one from the Open Quantum Materials Database"}, "ground_state": {"method": "r²SCAN+rVV10", "program": "our DFT code", "energy_above_hull_meV_per_atom": 1, "magnetic_order": "none"}, "notes_on_the_results": {"notes": ["As the Fermi level rises through the gap, the defect's charge goes from +2 to 0, then −1. (+2/0) lies 0.68 eV above the valence-band top and 1.20 eV below the conduction-band bottom. It takes more than one electron at once (negative U), and there the charge +1 lies 0.73 eV higher. (0/−1) lies 1.57 eV above the valence-band top and 0.31 eV below the conduction-band bottom.", "Counting from the valence-band top, the study from r²SCAN+rVV10's energies, in the same gap, has (+2/0) at 0.40 eV; (0/−1) at 1.47 eV.", "At a charge of +2, its nearest Al (at first 2.39 Å away) moves about 0.9 Å outwards, its nearest Ga (at first 2.41 Å away) moves about 0.8 Å outwards, and its 2 nearest Ag (at first 2.64 Å away) move about 0.7 Å outwards. At a charge of 0, one Ag atom nearby moves 1.3 Å towards the site, and then has 1 Ag at 2.69 Å, 2 Se at 2.77 to 2.92 Å, 1 Ga at 2.82 Å and 1 Al at 2.90 Å, while one other Ag atom moves 1.3 Å towards the site. At a charge of −1, with one unpaired electron and 38% of the atoms' spin on one Ga and one Al, one Ag atom nearby moves 1.4 Å towards the site, and then has 1 Ag at 2.68 Å, 1 Al at 2.73 Å, 2 Se at 2.77 to 2.97 Å and 1 Ga at 2.85 Å, while one other Ag atom moves 1.3 Å towards the site."]}, "run_times": {"this_property": ["Our DFT code, r²SCAN single point, 2 runs (8 atoms): 8 s (4×4×4 k-mesh) and 15 s (200 k-points) on 4 vCPUs (AMD EPYC).", "Our DFT code, r²SCAN single point with band energies, 3 runs (8 atoms): from 9 s (4×4×4 k-mesh, bands at 3 k-points) to 21 s (4×4×4 k-mesh, bands at 62 k-points) on 4 vCPUs (AMD EPYC), summing to 40 s.", "Our DFT code, HSE06 single point with band energies (8 atoms, 75 k-points, bands at 2 k-points): 57 s on 16 vCPUs (AMD EPYC).", "Our DFT code, r²SCAN DFPT Γ-point phonons, permittivity and Born charges with their ground state (8 atoms, 128 k-points, further k-points of its own for the field's response): 78 s on 16 vCPUs (AMD EPYC).", "pydefect, finite-size charge corrections, 22 runs: 2 to 3 s each on 4 vCPUs, summing to 45 s.", "Its runs, timed or not, include those on the perfect crystal, and the semilocal search for the defect's structures."]}}